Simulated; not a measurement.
{"formula": "Hf2CuSb3", "space_group": "P-4m2", "property": "Bader charges", "method": {"name": "r²SCAN, with Bader's analysis of the density", "program": "our DFT code", "known_error": "In our tests on over 100 crystals, our DFT code's and VASP's mean charges of an element differed by 0.01 e in the median, and by about 0.3 e at most, in perchlorates, where our DFT code's match a calculation with all the electrons."}, "notes": ["Sites are numbered by element in the order of the structure's list, and are given only where an element's atoms differ by 0.05 e or more.", "A Bader charge is not an oxidation state: in a salt it's usually smaller, and in an alloy it also counts how the atoms share the space.", "Our own script averages the atoms' charges, and gives any maximum of the density on a bond between two like atoms of a non-metal or metalloid to those atoms.", "Electrons between the atoms, as in an electride, count as an atom's unless the density has a maximum there.", "The values leave out spin–orbit coupling."], "structure": {"cell": {"a": 3.903, "c": 8.549}, "sites": [["Hf", "2g", 0, 0.5, 0.2631], ["Cu", "1a", 0, 0, 0], ["Sb", "1b", 0.5, 0.5, 0], ["Sb", "2g", 0, 0.5, 0.6237]], "relaxed_in": "r²SCAN", "starting_structure": "a measured one from the Crystallography Open Database"}, "values": {"mean_charges_e": {"Hf": 1.5, "Cu": -0.29, "Sb": -0.9}, "charges_of_unlike_sites_e": {"Sb1": -0.74, "Sb2": -0.99}, "mean_basin_volumes_Å3": {"Hf": 15.2, "Cu": 16.1, "Sb": 27.9}}, "ground_state": {"method": "r²SCAN", "program": "our DFT code", "energy_above_hull_meV_per_atom": 53, "magnetic_order": "none"}, "run_times": {"this_property": ["Our DFT code, r²SCAN single point with Bader charges (6 atoms, 648 k-points): 31 s on 4 vCPUs (AMD EPYC)."]}}